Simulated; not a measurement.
{"material": "amorphous Ca₀.₇Ti₀.₃O₀.₇₉N₀.₃₄ on GaN", "family": "amorphous insulators on GaN and silicon carbide", "design": {"channel": "GaN", "host": "Ca", "guest": "Ti", "share": 0.3, "nitrogen": 0.3}, "what": "one periodic stack of amorphous Ca₀.₇Ti₀.₃O₀.₇₉N₀.₃₄ and GaN(0001), with two interfaces", "formula": "Ca40Ga120Ti17H18N142O50", "method": "Quenched from the melt with the learned potential PET-MAD, and partly relaxed in r²SCAN with the channel's inner planes held. The barriers use this stack's line-up, HSE06 edges for the channel, and dielectric-dependent PBE0 edges for the vibrating glass. The channel is two mirrored halves, whose backs are capped with hydrogen and face each other across a gap.", "check_against_measurements": {"summary": "Barriers for holes were compared with 18 photoemission values from three groups, mostly of simple oxides on GaN. A change of insulator within one group's values was 0.63 eV off, against 1.03 eV for predicting no change, but among the metal oxides alone it was hardly better than predicting no change. Barriers for electrons failed the same check (1.6 eV off, no better than no change), and oxynitrides, the interface's own dipole and the other properties are unchecked.", "properties": {"barrier for holes": {"bar": "missed, with an error in a change of 0.63 eV, where 0.5 was allowed and predicting no change gives 1.03", "least_change_taken_as_resolved": "0.65 eV"}}, "failed": {"barrier for electrons": "an error in a change of 1.63 eV, against a bar of 0.50 and 1.60 for predicting no change"}}, "known_limit": "Against 12 measured cases on GaN and SiC, ten of this method's conduction edges were within about 0.8 eV, as often high as low. MgO's was about 3 eV too low, and that of an oxide of Al and Ti 1.5 eV too high. So a change in the barrier for electrons between insulators was no better than predicting none.", "caveats": ["By our own rule, a cell is partly crystallised if its cations' strongest Bragg peak is over half a perfect crystal's. Glassy ones have 0.15 to 0.4 of it, and some lie between.", "The hybrid's gaps of these glasses can miss those of real films by about 2 eV either way. Silica's is 9.9 eV against a measured 8.9 (Afanas'ev and Stesmans, 2000), and MgO's barriers on GaN are 2.3 eV for holes and 0.1 for electrons, against a measured 1.2 and 2.8 (Supardan and colleagues, 2019)."], "quench_ps": 13.8, "partly_crystallised": false, "strongest_bragg_peak_of_the_cations": 0.156, "barriers_ev": {"electrons": 0.678, "holes": 0.334}, "r2scan_gap_at_one_k_point_ev": 0.023, "largest_force_left_ev_angstrom": 0.244, "structure_from_learned_potential": {"lattice_angstrom": [[9.567, 5.524, 0.0], [-9.567, 5.524, 0.0], [0.0, 0.0, 50.497]], "sites_fractional": [["Ga", 0.9985, 0.5051, 0.5555], ["Ga", 0.1755, 0.8358, 0.5541], ["Ga", 0.0007, 0.0063, 0.5552], ["Ga", 0.171, 0.3354, 0.5542], ["Ga", 0.3342, 0.6683, 0.5565], ["Ga", 0.3328, 0.1659, 0.5563], ["Ga", 0.5017, 0.4996, 0.5531], ["Ga", 0.6618, 0.8321, 0.557], ["Ga", 0.4991, 0.0001, 0.5554], ["Ga", 0.6656, 0.3334, 0.555], ["Ga", 0.8264, 0.6598, 0.555], ["Ga", 0.832, 0.1659, 0.5545], ["N", 0.1681, 0.6664, 0.543], ["N", 0.3359, 0.0034, 0.5423], ["N", 0.169, 0.1683, 0.5427], ["N", 0.3356, 0.5031, 0.5425], ["N", 0.4989, 0.8342, 0.5433], ["N", 0.4988, 0.3315, 0.5426], ["N", 0.6663, 0.6695, 0.543], ["N", 0.8298, 0.9968, 0.5431], ["N", 0.6649, 0.1667, 0.5431], ["N", 0.8309, 0.4981, 0.5422], ["N", 0.0004, 0.8323, 0.5453], ["N", 0.002, 0.3367, 0.5439], ["Ga", 0.1672, 0.6663, 0.504], ["Ga", 0.3342, 0.0009, 0.5037], ["Ga", 0.1675, 0.1669, 0.5039], ["Ga", 0.3335, 0.5009, 0.5038], ["Ga", 0.5, 0.8334, 0.5043], ["Ga", 0.4997, 0.3325, 0.5038], ["Ga", 0.6669, 0.6678, 0.5039], ["Ga", 0.8324, 0.999, 0.5042], ["Ga", 0.6661, 0.1665, 0.5041], ["Ga", 0.833, 0.4995, 0.5037], ["Ga", 0.0001, 0.8332, 0.5047], ["Ga", 0.0003, 0.334, 0.5043], ["N", 0.0, 0.5, 0.4915], ["N", 0.1667, 0.8333, 0.4915], ["N", 0.0, 0.0, 0.4915], ["N", 0.1667, 0.3333, 0.4915], ["N", 0.3333, 0.6667, 0.4915], ["N", 0.3333, 0.1667, 0.4915], ["N", 0.5, 0.5, 0.4915], ["N", 0.6667, 0.8333, 0.4915], ["N", 0.5, 0.0, 0.4915], ["N", 0.6667, 0.3333, 0.4915], ["N", 0.8333, 0.6667, 0.4915], ["N", 0.8333, 0.1667, 0.4915], ["Ga", 0.0, 0.5, 0.4528], ["Ga", 0.1667, 0.8333, 0.4528], ["Ga", 0.0, 0.0, 0.4528], ["Ga", 0.1667, 0.3333, 0.4528], ["Ga", 0.3333, 0.6667, 0.4528], ["Ga", 0.3333, 0.1667, 0.4528], ["Ga", 0.5, 0.5, 0.4528], ["Ga", 0.6667, 0.8333, 0.4528], ["Ga", 0.5, 0.0, 0.4528], ["Ga", 0.6667, 0.3333, 0.4528], ["Ga", 0.8333, 0.6667, 0.4528], ["Ga", 0.8333, 0.1667, 0.4528], ["N", 0.1667, 0.6667, 0.4401], ["N", 0.3333, 1.0, 0.4401], ["N", 0.1667, 0.1667, 0.4401], ["N", 0.3333, 0.5, 0.4401], ["N", 0.5, 0.8333, 0.4401], ["N", 0.5, 0.3333, 0.4401], ["N", 0.6667, 0.6667, 0.4401], ["N", 0.8333, 1.0, 0.4401], ["N", 0.6667, 0.1667, 0.4401], ["N", 0.8333, 0.5, 0.4401], ["N", 0.0, 0.8333, 0.4401], ["N", 1.0, 0.3333, 0.4401], ["Ga", 0.1667, 0.6667, 0.4013], ["Ga", 0.3333, 1.0, 0.4013], ["Ga", 0.1667, 0.1667, 0.4013], ["Ga", 0.3333, 0.5, 0.4013], ["Ga", 0.5, 0.8333, 0.4013], ["Ga", 0.5, 0.3333, 0.4013], ["Ga", 0.6667, 0.6667, 0.4013], ["Ga", 0.8333, 1.0, 0.4013], ["Ga", 0.6667, 0.1667, 0.4013], ["Ga", 0.8333, 0.5, 0.4013], ["Ga", 0.0, 0.8333, 0.4013], ["Ga", 1.0, 0.3333, 0.4013], ["N", 0.0, 0.5, 0.3887], ["N", 0.1667, 0.8333, 0.3887], ["N", 0.0, 0.0, 0.3887], ["N", 0.1667, 0.3333, 0.3887], ["N", 0.3333, 0.6667, 0.3887], ["N", 0.3333, 0.1667, 0.3887], ["N", 0.5, 0.5, 0.3887], ["N", 0.6667, 0.8333, 0.3887], ["N", 0.5, 0.0, 0.3887], ["N", 0.6667, 0.3333, 0.3887], ["N", 0.8333, 0.6667, 0.3887], ["N", 0.8333, 0.1667, 0.3887], ["Ga", 0.0, 0.5, 0.3499], ["Ga", 0.1667, 0.8333, 0.3499], ["Ga", 0.0, 0.0, 0.3499], ["Ga", 0.1667, 0.3333, 0.3499], ["Ga", 0.3333, 0.6667, 0.3499], ["Ga", 0.3333, 0.1667, 0.3499], ["Ga", 0.5, 0.5, 0.3499], ["Ga", 0.6667, 0.8333, 0.3499], ["Ga", 0.5, 0.0, 0.3499], ["Ga", 0.6667, 0.3333, 0.3499], ["Ga", 0.8333, 0.6667, 0.3499], ["Ga", 0.8333, 0.1667, 0.3499], ["N", 0.1667, 0.6667, 0.3372], ["N", 0.3333, 1.0, 0.3372], ["N", 0.1667, 0.1667, 0.3372], ["N", 0.3333, 0.5, 0.3372], ["N", 0.5, 0.8333, 0.3372], ["N", 0.5, 0.3333, 0.3372], ["N", 0.6667, 0.6667, 0.3372], ["N", 0.8333, 1.0, 0.3372], ["N", 0.6667, 0.1667, 0.3372], ["N", 0.8333, 0.5, 0.3372], ["N", 0.0, 0.8333, 0.3372], ["N", 1.0, 0.3333, 0.3372], ["H", 0.3333, 1.0, 0.317], ["H", 0.1667, 0.1667, 0.317], ["H", 0.3333, 0.5, 0.317], ["H", 0.5, 0.8333, 0.317], ["H", 0.6667, 0.6667, 0.317], ["H", 0.6667, 0.1667, 0.317], ["H", 0.8333, 0.5, 0.317], ["H", 0.0, 0.8333, 0.317], ["H", 1.0, 0.3333, 0.317], ["Ga", 0.0264, 0.5009, 0.9997], ["Ga", 0.1713, 0.8424, 0.0083], ["Ga", 0.0016, 0.0087, 0.0066], ["Ga", 0.1744, 0.3552, 0.9999], ["Ga", 0.3198, 0.6497, 0.0019], ["Ga", 0.3406, 0.1785, 0.996], ["Ga", 0.5094, 0.5093, 0.9981], ["Ga", 0.6663, 0.8318, 0.9962], ["Ga", 0.4849, 0.9801, 0.9962], ["Ga", 0.6636, 0.3274, 0.0073], ["Ga", 0.8441, 0.6651, 0.9984], ["Ga", 0.8373, 0.1763, 0.9976], ["N", 0.1678, 0.6752, 0.015], ["N", 0.3384, 0.0101, 0.0117], ["N", 0.1711, 0.177, 0.0105], ["N", 0.3444, 0.5, 0.0149], ["N", 0.4955, 0.8223, 0.0113], ["N", 0.5037, 0.3398, 0.0132], ["N", 0.6812, 0.6739, 0.0112], ["N", 0.8304, 0.0036, 0.0106], ["N", 0.6588, 0.1546, 0.0106], ["N", 0.8428, 0.4938, 0.0103], ["N", 0.0014, 0.8389, 0.0129], ["N", 0.9994, 0.3288, 0.0143], ["Ga", 0.167, 0.6659, 0.0535], ["Ga", 0.3377, 0.0046, 0.0517], ["Ga", 0.1699, 0.1707, 0.0513], ["Ga", 0.3353, 0.4997, 0.0525], ["Ga", 0.4999, 0.8316, 0.0506], ["Ga", 0.4985, 0.335, 0.052], ["Ga", 0.6675, 0.6676, 0.0504], ["Ga", 0.83, 0.9999, 0.0513], ["Ga", 0.6658, 0.1626, 0.0514], ["Ga", 0.8362, 0.5008, 0.0516], ["Ga", 0.9981, 0.8324, 0.0532], ["Ga", 0.9996, 0.3319, 0.0522], ["N", 0.0, 0.5, 0.0641], ["N", 0.1667, 0.8333, 0.0641], ["N", 0.0, 0.0, 0.0641], ["N", 0.1667, 0.3333, 0.0641], ["N", 0.3333, 0.6667, 0.0641], ["N", 0.3333, 0.1667, 0.0641], ["N", 0.5, 0.5, 0.0641], ["N", 0.6667, 0.8333, 0.0641], ["N", 0.5, 0.0, 0.0641], ["N", 0.6667, 0.3333, 0.0641], ["N", 0.8333, 0.6667, 0.0641], ["N", 0.8333, 0.1667, 0.0641], ["Ga", 0.0, 0.5, 0.1029], ["Ga", 0.1667, 0.8333, 0.1029], ["Ga", 0.0, 0.0, 0.1029], ["Ga", 0.1667, 0.3333, 0.1029], ["Ga", 0.3333, 0.6667, 0.1029], ["Ga", 0.3333, 0.1667, 0.1029], ["Ga", 0.5, 0.5, 0.1029], ["Ga", 0.6667, 0.8333, 0.1029], ["Ga", 0.5, 0.0, 0.1029], ["Ga", 0.6667, 0.3333, 0.1029], ["Ga", 0.8333, 0.6667, 0.1029], ["Ga", 0.8333, 0.1667, 0.1029], ["N", 0.1667, 0.6667, 0.1155], ["N", 0.3333, 1.0, 0.1155], ["N", 0.1667, 0.1667, 0.1155], ["N", 0.3333, 0.5, 0.1155], ["N", 0.5, 0.8333, 0.1155], ["N", 0.5, 0.3333, 0.1155], ["N", 0.6667, 0.6667, 0.1155], ["N", 0.8333, 1.0, 0.1155], ["N", 0.6667, 0.1667, 0.1155], ["N", 0.8333, 0.5, 0.1155], ["N", 0.0, 0.8333, 0.1155], ["N", 1.0, 0.3333, 0.1155], ["Ga", 0.1667, 0.6667, 0.1543], ["Ga", 0.3333, 1.0, 0.1543], ["Ga", 0.1667, 0.1667, 0.1543], ["Ga", 0.3333, 0.5, 0.1543], ["Ga", 0.5, 0.8333, 0.1543], ["Ga", 0.5, 0.3333, 0.1543], ["Ga", 0.6667, 0.6667, 0.1543], ["Ga", 0.8333, 1.0, 0.1543], ["Ga", 0.6667, 0.1667, 0.1543], ["Ga", 0.8333, 0.5, 0.1543], ["Ga", 0.0, 0.8333, 0.1543], ["Ga", 1.0, 0.3333, 0.1543], ["N", 0.0, 0.5, 0.167], ["N", 0.1667, 0.8333, 0.167], ["N", 0.0, 0.0, 0.167], ["N", 0.1667, 0.3333, 0.167], ["N", 0.3333, 0.6667, 0.167], ["N", 0.3333, 0.1667, 0.167], ["N", 0.5, 0.5, 0.167], ["N", 0.6667, 0.8333, 0.167], ["N", 0.5, 0.0, 0.167], ["N", 0.6667, 0.3333, 0.167], ["N", 0.8333, 0.6667, 0.167], ["N", 0.8333, 0.1667, 0.167], ["Ga", 0.0, 0.5, 0.2057], ["Ga", 0.1667, 0.8333, 0.2057], ["Ga", 0.0, 0.0, 0.2057], ["Ga", 0.1667, 0.3333, 0.2057], ["Ga", 0.3333, 0.6667, 0.2057], ["Ga", 0.3333, 0.1667, 0.2057], ["Ga", 0.5, 0.5, 0.2057], ["Ga", 0.6667, 0.8333, 0.2057], ["Ga", 0.5, 0.0, 0.2057], ["Ga", 0.6667, 0.3333, 0.2057], ["Ga", 0.8333, 0.6667, 0.2057], ["Ga", 0.8333, 0.1667, 0.2057], ["N", 0.1667, 0.6667, 0.2184], ["N", 0.3333, 1.0, 0.2184], ["N", 0.1667, 0.1667, 0.2184], ["N", 0.3333, 0.5, 0.2184], ["N", 0.5, 0.8333, 0.2184], ["N", 0.5, 0.3333, 0.2184], ["N", 0.6667, 0.6667, 0.2184], ["N", 0.8333, 1.0, 0.2184], ["N", 0.6667, 0.1667, 0.2184], ["N", 0.8333, 0.5, 0.2184], ["N", 0.0, 0.8333, 0.2184], ["N", 1.0, 0.3333, 0.2184], ["H", 0.3333, 1.0, 0.2386], ["H", 0.1667, 0.1667, 0.2386], ["H", 0.3333, 0.5, 0.2386], ["H", 0.5, 0.8333, 0.2386], ["H", 0.6667, 0.6667, 0.2386], ["H", 0.6667, 0.1667, 0.2386], ["H", 0.8333, 0.5, 0.2386], ["H", 0.0, 0.8333, 0.2386], ["H", 1.0, 0.3333, 0.2386], ["N", 0.643, 0.4018, 0.9241], ["Ti", 0.8204, 0.4947, 0.6157], ["Ti", 0.467, 0.3831, 0.942], ["N", 0.0066, 0.8079, 0.6932], ["Ti", 0.3541, 0.5069, 0.6064], ["Ca", 0.2443, 0.0363, 0.772], ["Ti", 0.7901, 0.5239, 0.8985], ["Ti", 0.3417, 0.9998, 0.6128], ["O", 0.0086, 0.1038, 0.9114], ["Ca", 0.005, 0.8287, 0.6022], ["N", 0.3464, 0.1599, 0.5945], ["N", 0.5177, 0.5435, 0.9614], ["O", 0.7358, 0.1817, 0.6875], ["Ca", 0.7173, 0.0472, 0.7455], ["O", 0.4808, 0.165, 0.6376], ["Ti", 0.7719, 0.3237, 0.7111], ["Ca", 0.6613, 0.0376, 0.9418], ["N", 0.6419, 0.1196, 0.899], ["N", 0.1846, 0.5022, 0.7948], ["O", 0.6415, 0.8221, 0.5946], ["O", 0.3615, 0.8633, 0.6368], ["N", 0.3635, 0.2169, 0.9604], ["Ti", 0.5877, 0.2538, 0.8959], ["Ca", 0.1078, 0.7335, 0.9397], ["Ti", 0.339, 0.4852, 0.6588], ["Ca", 0.2599, 0.3224, 0.7921], ["O", 0.9844, 0.6179, 0.7578], ["Ca", 0.2288, 0.1263, 0.921], ["O", 0.4816, 0.0779, 0.7621], ["O", 0.6625, 0.4647, 0.6357], ["O", 0.8611, 0.9906, 0.7205], ["O", 0.8936, 0.6619, 0.9634], ["N", 0.4833, 0.3469, 0.779], ["Ca", 0.8068, 0.6343, 0.8445], ["O", 0.499, 0.4879, 0.5911], ["O", 0.1951, 0.3493, 0.5919], ["O", 0.5999, 0.6342, 0.7406], ["O", 0.204, 0.8504, 0.5919], ["Ti", 0.9948, 0.0658, 0.7499], ["Ca", 0.9327, 0.0457, 0.8144], ["Ti", 0.4916, 0.8115, 0.619], ["O", 0.9693, 0.1621, 0.6466], ["N", 0.1773, 0.511, 0.9737], ["Ti", 0.4276, 0.007, 0.7287], ["O", 0.8483, 0.2262, 0.9619], ["Ca", 0.2271, 0.704, 0.7667], ["N", 0.2864, 0.6807, 0.905], ["Ca", 0.7175, 0.2397, 0.8387], ["Ca", 0.2542, 0.738, 0.8301], ["Ca", 0.8289, 0.9982, 0.6146], ["O", 0.7423, 0.2594, 0.7443], ["O", 0.505, 0.1592, 0.8177], ["Ca", 0.3518, 0.9332, 0.8929], ["O", 0.1716, 0.4753, 0.6462], ["N", 0.9257, 0.1461, 0.7735], ["Ca", 0.5074, 0.0168, 0.6691], ["N", 0.1362, 0.8143, 0.8007], ["Ca", 0.5798, 0.5879, 0.7832], ["O", 0.1567, 0.9027, 0.9129], ["Ca", 0.0782, 0.6605, 0.7147], ["Ca", 0.523, 0.3391, 0.6707], ["Ca", 0.8815, 0.1729, 0.8872], ["Ca", 0.1588, 0.1615, 0.6237], ["Ca", 0.7352, 0.7, 0.9407], ["O", 0.4868, 0.9933, 0.5933], ["N", 0.7904, 0.6876, 0.893], ["Ca", 0.0067, 0.3411, 0.6088], ["N", 0.3442, 0.6626, 0.5944], ["Ca", 0.8112, 0.0055, 0.6745], ["O", 0.0965, 0.5787, 0.8539], ["Ca", 0.9597, 0.3379, 0.6661], ["Ca", 0.1794, 0.0279, 0.7068], ["Ca", 0.3873, 0.2309, 0.8446], ["Ca", 0.1007, 0.3824, 0.8414], ["Ca", 0.9828, 0.903, 0.8898], ["O", 0.9618, 0.6589, 0.6372], ["N", 0.3727, 0.3655, 0.6366], ["O", 0.4452, 0.9174, 0.9614], ["O", 0.9859, 0.5198, 0.5924], ["Ti", 0.5745, 0.248, 0.7865], ["O", 0.5192, 0.9199, 0.716], ["Ti", 0.9934, 0.816, 0.6578], ["O", 0.2451, 0.889, 0.7353], ["N", 0.3185, 0.5778, 0.7936], ["Ti", 0.1351, 0.9298, 0.8282], ["O", 0.4192, 0.1181, 0.7024], ["Ca", 0.669, 0.6629, 0.6229], ["N", 0.4628, 0.6537, 0.6391], ["O", 0.8103, 0.6391, 0.5921], ["Ti", 0.486, 0.3188, 0.6125], ["O", 0.186, 0.1029, 0.8132], ["O", 0.3074, 0.3856, 0.8429], ["O", 0.674, 0.4138, 0.7056], ["O", 0.256, 0.923, 0.851], ["O", 0.6701, 0.8487, 0.9593], ["O", 0.9654, 0.8801, 0.8429], ["O", 0.9667, 0.4229, 0.7076], ["O", 0.8951, 0.181, 0.8426], ["Ca", 0.6696, 0.166, 0.6161], ["Ti", 0.1094, 0.5608, 0.8908], ["Ca", 0.1677, 0.665, 0.6224], ["O", 0.6399, 0.9659, 0.6414], ["Ca", 0.4586, 0.6794, 0.7157], ["N", 0.6982, 0.3953, 0.8692], ["O", 0.6624, 0.3435, 0.5927], ["O", 0.3988, 0.1674, 0.888], ["O", 0.7956, 0.6644, 0.8005], ["N", 0.1875, 0.1884, 0.7424], ["Ca", 0.1019, 0.3267, 0.9337], ["Ca", 0.9279, 0.3778, 0.7728], ["Ca", 0.8262, 0.4207, 0.9509], ["O", 0.1552, 0.9576, 0.6398], ["Ti", 0.9604, 0.7371, 0.781], ["O", 0.846, 0.3658, 0.6338], ["N", 0.3703, 0.4537, 0.694], ["O", 0.0077, 0.0187, 0.5917], ["N", 0.9625, 0.5376, 0.9138], ["N", 0.9801, 0.8928, 0.763], ["Ca", 0.3481, 0.4883, 0.8835], ["O", 0.829, 0.1648, 0.5906], ["O", 0.1, 0.3861, 0.8886], ["Ca", 0.1674, 0.3838, 0.7209], ["O", 0.7571, 0.3434, 0.7991], ["Ca", 0.8257, 0.7606, 0.7251], ["Ca", 0.4143, 0.6922, 0.9462], ["Ca", 0.4848, 0.3885, 0.7313], ["O", 0.2461, 0.607, 0.7306], ["O", 0.8482, 0.845, 0.6475], ["O", 0.3231, 0.3728, 0.9199]]}, "structure_after_r2scan": {"lattice_angstrom": [[9.567, 5.524, 0.0], [-9.567, 5.524, 0.0], [0.0, 0.0, 50.497]], "sites_fractional": [["Ga", 0.9989, 0.506, 0.5556], ["Ga", 0.1761, 0.8367, 0.5548], ["Ga", 0.0016, 0.0076, 0.5554], ["Ga", 0.1724, 0.336, 0.5547], ["Ga", 0.3355, 0.6689, 0.5571], ["Ga", 0.334, 0.1669, 0.5572], ["Ga", 0.5007, 0.5001, 0.5549], ["Ga", 0.6619, 0.8329, 0.5575], ["Ga", 0.4988, 0.0006, 0.5564], ["Ga", 0.6663, 0.3349, 0.5557], ["Ga", 0.8267, 0.6605, 0.5554], ["Ga", 0.8312, 0.166, 0.5546], ["N", 0.169, 0.6677, 0.543], ["N", 0.3363, 0.0041, 0.5425], ["N", 0.1702, 0.1691, 0.5427], ["N", 0.3364, 0.5037, 0.5426], ["N", 0.4998, 0.8357, 0.5434], ["N", 0.4995, 0.3333, 0.543], ["N", 0.6655, 0.6691, 0.5433], ["N", 0.8301, 0.9974, 0.5431], ["N", 0.6644, 0.1676, 0.5431], ["N", 0.8314, 0.4992, 0.5422], ["N", 0.0008, 0.8331, 0.5451], ["N", 0.0025, 0.337, 0.5439], ["Ga", 0.1675, 0.6666, 0.5043], ["Ga", 0.3344, 0.0012, 0.5042], ["Ga", 0.1678, 0.1671, 0.5042], ["Ga", 0.3339, 0.5011, 0.5042], ["Ga", 0.5001, 0.8337, 0.5047], ["Ga", 0.4996, 0.3329, 0.5044], ["Ga", 0.6664, 0.6675, 0.5044], ["Ga", 0.8322, 0.9989, 0.5044], ["Ga", 0.6656, 0.1666, 0.5044], ["Ga", 0.8329, 0.4996, 0.5039], ["Ga", 0.0001, 0.8332, 0.505], ["Ga", 0.0006, 0.3341, 0.5046], ["N", 0.0, 0.5, 0.4915], ["N", 0.1667, 0.8333, 0.4915], ["N", 0.0, 0.0, 0.4915], ["N", 0.1667, 0.3333, 0.4915], ["N", 0.3333, 0.6667, 0.4915], ["N", 0.3333, 0.1667, 0.4915], ["N", 0.5, 0.5, 0.4915], ["N", 0.6667, 0.8333, 0.4915], ["N", 0.5, 0.0, 0.4915], ["N", 0.6667, 0.3333, 0.4915], ["N", 0.8333, 0.6667, 0.4915], ["N", 0.8333, 0.1667, 0.4915], ["Ga", 0.0, 0.5, 0.4528], ["Ga", 0.1667, 0.8333, 0.4528], ["Ga", 0.0, 0.0, 0.4528], ["Ga", 0.1667, 0.3333, 0.4528], ["Ga", 0.3333, 0.6667, 0.4528], ["Ga", 0.3333, 0.1667, 0.4528], ["Ga", 0.5, 0.5, 0.4528], ["Ga", 0.6667, 0.8333, 0.4528], ["Ga", 0.5, 0.0, 0.4528], ["Ga", 0.6667, 0.3333, 0.4528], ["Ga", 0.8333, 0.6667, 0.4528], ["Ga", 0.8333, 0.1667, 0.4528], ["N", 0.1667, 0.6667, 0.4401], ["N", 0.3333, 1.0, 0.4401], ["N", 0.1667, 0.1667, 0.4401], ["N", 0.3333, 0.5, 0.4401], ["N", 0.5, 0.8333, 0.4401], ["N", 0.5, 0.3333, 0.4401], ["N", 0.6667, 0.6667, 0.4401], ["N", 0.8333, 1.0, 0.4401], ["N", 0.6667, 0.1667, 0.4401], ["N", 0.8333, 0.5, 0.4401], ["N", 0.0, 0.8333, 0.4401], ["N", 1.0, 0.3333, 0.4401], ["Ga", 0.1667, 0.6667, 0.4013], ["Ga", 0.3333, 1.0, 0.4013], ["Ga", 0.1667, 0.1667, 0.4013], ["Ga", 0.3333, 0.5, 0.4013], ["Ga", 0.5, 0.8333, 0.4013], ["Ga", 0.5, 0.3333, 0.4013], ["Ga", 0.6667, 0.6667, 0.4013], ["Ga", 0.8333, 1.0, 0.4013], ["Ga", 0.6667, 0.1667, 0.4013], ["Ga", 0.8333, 0.5, 0.4013], ["Ga", 0.0, 0.8333, 0.4013], ["Ga", 1.0, 0.3333, 0.4013], ["N", 0.0, 0.5, 0.3887], ["N", 0.1667, 0.8333, 0.3887], ["N", 0.0, 0.0, 0.3887], ["N", 0.1667, 0.3333, 0.3887], ["N", 0.3333, 0.6667, 0.3887], ["N", 0.3333, 0.1667, 0.3887], ["N", 0.5, 0.5, 0.3887], ["N", 0.6667, 0.8333, 0.3887], ["N", 0.5, 0.0, 0.3887], ["N", 0.6667, 0.3333, 0.3887], ["N", 0.8333, 0.6667, 0.3887], ["N", 0.8333, 0.1667, 0.3887], ["Ga", 0.0, 0.5, 0.3499], ["Ga", 0.1667, 0.8333, 0.3499], ["Ga", 0.0, 0.0, 0.3499], ["Ga", 0.1667, 0.3333, 0.3499], ["Ga", 0.3333, 0.6667, 0.3499], ["Ga", 0.3333, 0.1667, 0.3499], ["Ga", 0.5, 0.5, 0.3499], ["Ga", 0.6667, 0.8333, 0.3499], ["Ga", 0.5, 0.0, 0.3499], ["Ga", 0.6667, 0.3333, 0.3499], ["Ga", 0.8333, 0.6667, 0.3499], ["Ga", 0.8333, 0.1667, 0.3499], ["N", 0.1667, 0.6667, 0.3372], ["N", 0.3333, 1.0, 0.3372], ["N", 0.1667, 0.1667, 0.3372], ["N", 0.3333, 0.5, 0.3372], ["N", 0.5, 0.8333, 0.3372], ["N", 0.5, 0.3333, 0.3372], ["N", 0.6667, 0.6667, 0.3372], ["N", 0.8333, 1.0, 0.3372], ["N", 0.6667, 0.1667, 0.3372], ["N", 0.8333, 0.5, 0.3372], ["N", 0.0, 0.8333, 0.3372], ["N", 1.0, 0.3333, 0.3372], ["H", 0.3333, 1.0, 0.317], ["H", 0.1667, 0.1667, 0.317], ["H", 0.3333, 0.5, 0.317], ["H", 0.5, 0.8333, 0.317], ["H", 0.6667, 0.6667, 0.317], ["H", 0.6667, 0.1667, 0.317], ["H", 0.8333, 0.5, 0.317], ["H", 0.0, 0.8333, 0.317], ["H", 1.0, 0.3333, 0.317], ["Ga", 0.0271, 0.5043, 0.9993], ["Ga", 0.167, 0.8355, 0.9937], ["Ga", 0.9982, 0.0037, 0.0061], ["Ga", 0.1706, 0.3527, 0.9992], ["Ga", 0.3157, 0.6496, 0.0029], ["Ga", 0.3334, 0.1703, 0.9958], ["Ga", 0.5017, 0.5074, 0.998], ["Ga", 0.6648, 0.8328, 0.9972], ["Ga", 0.4806, 0.9793, 0.9961], ["Ga", 0.6624, 0.3283, 0.0082], ["Ga", 0.8403, 0.6653, 0.9991], ["Ga", 0.8357, 0.1765, 0.9977], ["N", 0.1666, 0.6749, 0.0151], ["N", 0.3325, 0.0051, 0.0109], ["N", 0.1665, 0.1744, 0.0107], ["N", 0.3387, 0.498, 0.0151], ["N", 0.4938, 0.8224, 0.0116], ["N", 0.4996, 0.3377, 0.0124], ["N", 0.6737, 0.6699, 0.0114], ["N", 0.8299, 0.0048, 0.0112], ["N", 0.658, 0.1558, 0.0107], ["N", 0.8406, 0.4944, 0.011], ["N", 0.9989, 0.8363, 0.0125], ["N", 0.9971, 0.3294, 0.0141], ["Ga", 0.1666, 0.6688, 0.0522], ["Ga", 0.3327, 0.0, 0.0494], ["Ga", 0.1691, 0.1701, 0.0509], ["Ga", 0.3342, 0.4998, 0.0525], ["Ga", 0.4989, 0.8319, 0.0505], ["Ga", 0.4967, 0.334, 0.0514], ["Ga", 0.6676, 0.6674, 0.0502], ["Ga", 0.8311, 0.0002, 0.0512], ["Ga", 0.6647, 0.1615, 0.051], ["Ga", 0.8373, 0.5017, 0.0513], ["Ga", 0.0012, 0.8319, 0.0511], ["Ga", 0.9998, 0.3328, 0.0517], ["N", 0.0, 0.5, 0.0641], ["N", 0.1667, 0.8333, 0.0641], ["N", 0.0, 0.0, 0.0641], ["N", 0.1667, 0.3333, 0.0641], ["N", 0.3333, 0.6667, 0.0641], ["N", 0.3333, 0.1667, 0.0641], ["N", 0.5, 0.5, 0.0641], ["N", 0.6667, 0.8333, 0.0641], ["N", 0.5, 0.0, 0.0641], ["N", 0.6667, 0.3333, 0.0641], ["N", 0.8333, 0.6667, 0.0641], ["N", 0.8333, 0.1667, 0.0641], ["Ga", 0.0, 0.5, 0.1029], ["Ga", 0.1667, 0.8333, 0.1029], ["Ga", 0.0, 0.0, 0.1029], ["Ga", 0.1667, 0.3333, 0.1029], ["Ga", 0.3333, 0.6667, 0.1029], ["Ga", 0.3333, 0.1667, 0.1029], ["Ga", 0.5, 0.5, 0.1029], ["Ga", 0.6667, 0.8333, 0.1029], ["Ga", 0.5, 0.0, 0.1029], ["Ga", 0.6667, 0.3333, 0.1029], ["Ga", 0.8333, 0.6667, 0.1029], ["Ga", 0.8333, 0.1667, 0.1029], ["N", 0.1667, 0.6667, 0.1155], ["N", 0.3333, 1.0, 0.1155], ["N", 0.1667, 0.1667, 0.1155], ["N", 0.3333, 0.5, 0.1155], ["N", 0.5, 0.8333, 0.1155], ["N", 0.5, 0.3333, 0.1155], ["N", 0.6667, 0.6667, 0.1155], ["N", 0.8333, 1.0, 0.1155], ["N", 0.6667, 0.1667, 0.1155], ["N", 0.8333, 0.5, 0.1155], ["N", 0.0, 0.8333, 0.1155], ["N", 1.0, 0.3333, 0.1155], ["Ga", 0.1667, 0.6667, 0.1543], ["Ga", 0.3333, 1.0, 0.1543], ["Ga", 0.1667, 0.1667, 0.1543], ["Ga", 0.3333, 0.5, 0.1543], ["Ga", 0.5, 0.8333, 0.1543], ["Ga", 0.5, 0.3333, 0.1543], ["Ga", 0.6667, 0.6667, 0.1543], ["Ga", 0.8333, 1.0, 0.1543], ["Ga", 0.6667, 0.1667, 0.1543], ["Ga", 0.8333, 0.5, 0.1543], ["Ga", 0.0, 0.8333, 0.1543], ["Ga", 1.0, 0.3333, 0.1543], ["N", 0.0, 0.5, 0.167], ["N", 0.1667, 0.8333, 0.167], ["N", 0.0, 0.0, 0.167], ["N", 0.1667, 0.3333, 0.167], ["N", 0.3333, 0.6667, 0.167], ["N", 0.3333, 0.1667, 0.167], ["N", 0.5, 0.5, 0.167], ["N", 0.6667, 0.8333, 0.167], ["N", 0.5, 0.0, 0.167], ["N", 0.6667, 0.3333, 0.167], ["N", 0.8333, 0.6667, 0.167], ["N", 0.8333, 0.1667, 0.167], ["Ga", 0.0, 0.5, 0.2057], ["Ga", 0.1667, 0.8333, 0.2057], ["Ga", 0.0, 0.0, 0.2057], ["Ga", 0.1667, 0.3333, 0.2057], ["Ga", 0.3333, 0.6667, 0.2057], ["Ga", 0.3333, 0.1667, 0.2057], ["Ga", 0.5, 0.5, 0.2057], ["Ga", 0.6667, 0.8333, 0.2057], ["Ga", 0.5, 0.0, 0.2057], ["Ga", 0.6667, 0.3333, 0.2057], ["Ga", 0.8333, 0.6667, 0.2057], ["Ga", 0.8333, 0.1667, 0.2057], ["N", 0.1667, 0.6667, 0.2184], ["N", 0.3333, 1.0, 0.2184], ["N", 0.1667, 0.1667, 0.2184], ["N", 0.3333, 0.5, 0.2184], ["N", 0.5, 0.8333, 0.2184], ["N", 0.5, 0.3333, 0.2184], ["N", 0.6667, 0.6667, 0.2184], ["N", 0.8333, 1.0, 0.2184], ["N", 0.6667, 0.1667, 0.2184], ["N", 0.8333, 0.5, 0.2184], ["N", 0.0, 0.8333, 0.2184], ["N", 1.0, 0.3333, 0.2184], ["H", 0.3333, 1.0, 0.2386], ["H", 0.1667, 0.1667, 0.2386], ["H", 0.3333, 0.5, 0.2386], ["H", 0.5, 0.8333, 0.2386], ["H", 0.6667, 0.6667, 0.2386], ["H", 0.6667, 0.1667, 0.2386], ["H", 0.8333, 0.5, 0.2386], ["H", 0.0, 0.8333, 0.2386], ["H", 1.0, 0.3333, 0.2386], ["N", 0.613, 0.39, 0.9236], ["Ti", 0.822, 0.4967, 0.6165], ["Ti", 0.4364, 0.3747, 0.9416], ["N", 0.0111, 0.8178, 0.6933], ["Ti", 0.3448, 0.5084, 0.6092], ["Ca", 0.2601, 0.0596, 0.7758], ["Ti", 0.7502, 0.5149, 0.8975], ["Ti", 0.3405, 0.0048, 0.6141], ["O", 0.9784, 0.0949, 0.9118], ["Ca", 0.0046, 0.8326, 0.6031], ["N", 0.347, 0.163, 0.595], ["N", 0.4886, 0.534, 0.9615], ["O", 0.7496, 0.1943, 0.6899], ["Ca", 0.74, 0.0749, 0.7427], ["O", 0.4808, 0.1637, 0.6379], ["Ti", 0.7883, 0.3454, 0.7116], ["Ca", 0.6664, 0.0288, 0.9412], ["N", 0.6245, 0.1109, 0.8984], ["N", 0.1831, 0.5192, 0.798], ["O", 0.6447, 0.825, 0.5947], ["O", 0.3629, 0.8639, 0.6373], ["N", 0.3399, 0.2098, 0.9599], ["Ti", 0.563, 0.2393, 0.8965], ["Ca", 0.0567, 0.7325, 0.9385], ["Ti", 0.3448, 0.4907, 0.6603], ["Ca", 0.2671, 0.3538, 0.7971], ["O", 0.9893, 0.6265, 0.7583], ["Ca", 0.1999, 0.116, 0.9204], ["O", 0.498, 0.1434, 0.7588], ["O", 0.664, 0.4651, 0.6362], ["O", 0.8854, 0.0166, 0.7198], ["O", 0.853, 0.6387, 0.9632], ["N", 0.4945, 0.387, 0.783], ["Ca", 0.8344, 0.5848, 0.8372], ["O", 0.4934, 0.4884, 0.5922], ["O", 0.1946, 0.3484, 0.5917], ["O", 0.6068, 0.6578, 0.7414], ["O", 0.2026, 0.852, 0.5918], ["Ti", 0.0094, 0.0853, 0.7514], ["Ca", 0.931, 0.0389, 0.8158], ["Ti", 0.4929, 0.8138, 0.62], ["O", 0.9734, 0.1694, 0.6458], ["N", 0.1711, 0.5054, 0.9729], ["Ti", 0.4369, 0.0333, 0.7292], ["O", 0.8438, 0.2264, 0.9617], ["Ca", 0.2355, 0.7124, 0.7695], ["N", 0.2525, 0.6667, 0.9021], ["Ca", 0.6862, 0.2154, 0.84], ["Ca", 0.2342, 0.7131, 0.8309], ["Ca", 0.8297, 0.0006, 0.6151], ["O", 0.7806, 0.2902, 0.745], ["O", 0.4903, 0.1698, 0.8156], ["Ca", 0.3241, 0.9196, 0.8933], ["O", 0.1823, 0.4762, 0.6411], ["N", 0.9276, 0.1514, 0.7748], ["Ca", 0.5081, 0.0184, 0.67], ["N", 0.1348, 0.8201, 0.8013], ["Ca", 0.5834, 0.6258, 0.7856], ["O", 0.1226, 0.8963, 0.9096], ["Ca", 0.0887, 0.6783, 0.7171], ["Ca", 0.5205, 0.3342, 0.6726], ["Ca", 0.8591, 0.1642, 0.8867], ["Ca", 0.1607, 0.1653, 0.624], ["Ca", 0.7047, 0.6873, 0.942], ["O", 0.4866, 0.9957, 0.5935], ["N", 0.7531, 0.6789, 0.8963], ["Ca", 0.0058, 0.3397, 0.6084], ["N", 0.3467, 0.6657, 0.5946], ["Ca", 0.8208, 0.0167, 0.6746], ["O", 0.0368, 0.5671, 0.8525], ["Ca", 0.9738, 0.3516, 0.6658], ["Ca", 0.1751, 0.0335, 0.7113], ["Ca", 0.3885, 0.2505, 0.8468], ["Ca", 0.0693, 0.3741, 0.8412], ["Ca", 0.9428, 0.89, 0.8888], ["O", 0.9641, 0.6616, 0.6374], ["N", 0.3764, 0.3672, 0.6385], ["O", 0.4607, 0.923, 0.9612], ["O", 0.987, 0.5206, 0.5921], ["Ti", 0.5806, 0.2855, 0.7885], ["O", 0.5278, 0.9408, 0.718], ["Ti", 0.9991, 0.8213, 0.6581], ["O", 0.2605, 0.9111, 0.7384], ["N", 0.3269, 0.5958, 0.7956], ["Ti", 0.1404, 0.9313, 0.8305], ["O", 0.4108, 0.1172, 0.7001], ["Ca", 0.6689, 0.6639, 0.623], ["N", 0.4685, 0.66, 0.64], ["O", 0.8116, 0.6417, 0.5922], ["Ti", 0.4867, 0.3241, 0.6138], ["O", 0.1861, 0.1058, 0.816], ["O", 0.2786, 0.381, 0.8445], ["O", 0.6696, 0.4144, 0.7074], ["O", 0.2615, 0.9089, 0.8508], ["O", 0.6822, 0.8542, 0.961], ["O", 0.9673, 0.875, 0.8437], ["O", 0.9787, 0.4516, 0.7042], ["O", 0.8718, 0.1662, 0.842], ["Ca", 0.6686, 0.1681, 0.6164], ["Ti", 0.0693, 0.5512, 0.8896], ["Ca", 0.1691, 0.6694, 0.6215], ["O", 0.6442, 0.9729, 0.6418], ["Ca", 0.4625, 0.698, 0.7171], ["N", 0.66, 0.377, 0.8682], ["O", 0.6652, 0.347, 0.5927], ["O", 0.3748, 0.1547, 0.8883], ["O", 0.8056, 0.6824, 0.7989], ["N", 0.2012, 0.2118, 0.7441], ["Ca", 0.0723, 0.3193, 0.9347], ["Ca", 0.9353, 0.3956, 0.7784], ["Ca", 0.7989, 0.4107, 0.9501], ["O", 0.1602, 0.9597, 0.6387], ["Ti", 0.9697, 0.7524, 0.78], ["O", 0.8492, 0.3675, 0.6338], ["N", 0.3693, 0.4689, 0.6956], ["O", 0.0086, 0.0224, 0.5915], ["N", 0.925, 0.5278, 0.9125], ["N", 0.9988, 0.9096, 0.7602], ["Ca", 0.3133, 0.4851, 0.8845], ["O", 0.8253, 0.1636, 0.5904], ["O", 0.0657, 0.3798, 0.8876], ["Ca", 0.1714, 0.4014, 0.7239], ["O", 0.7608, 0.3745, 0.8051], ["Ca", 0.8309, 0.779, 0.7261], ["Ca", 0.373, 0.6838, 0.9455], ["Ca", 0.487, 0.4057, 0.735], ["O", 0.2519, 0.6239, 0.7316], ["O", 0.8562, 0.8509, 0.6464], ["O", 0.2925, 0.3633, 0.9196]]}, "definitions": "The barrier for holes is the channel's valence edge less the insulator's, and that for electrons is the insulator's conduction edge less the channel's. By our own rule, the glass's valence edge passes over one filled level for every 20 anions, which in oxides usually puts it 0.2 to 0.7 eV under the highest, and with nitrogen can put it further. Its conduction edge passes over up to as many empty levels that are spread over fewer than ten atoms.", "run_times": ["r²SCAN and HSE06 on the channel's crystal (4 atoms): 11 s on 16 vCPUs (Intel Xeon).", "melt, quench and vibrations of the glass with PET-MAD, 6 runs (113 atoms): 1,078 to 2,360 s each on 4 vCPUs (AMD EPYC, Intel Xeon).", "r²SCAN relaxation of the glass in the DFT code, 6 runs (113 atoms): 235 to 1,041 s each on 16 vCPUs (Intel Xeon).", "levels of the glass in the DFT code, once with HSE06 and twice with dielectric-dependent PBE0, 6 runs (113 atoms): 518 to 811 s each on 16 vCPUs (Intel Xeon).", "melt and quench of the insulator on the channel with PET-MAD, 10 runs (297 atoms): 573 to 1,589 s each on 16 vCPUs (AMD EPYC, Intel Xeon).", "r²SCAN relaxation of the stack in the DFT code, 10 runs (387 atoms): 512 to 1,452 s each on 16 vCPUs (Intel Xeon)."]}